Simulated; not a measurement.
{"formula": "Nb2VO6", "space_group": "P4_2/mnm", "property": "electric field gradients and quadrupole couplings", "method": {"name": "r²SCAN+U (U = 1 eV on V)", "program": "dft", "known_error": "In our tests on 74 crystals, none a known magnet or with a U, 83 quadrupole couplings lay typically 10% from the measured ones, but small ones can be far off, and in four salts with nearly degenerate d orbitals Fe's Mössbauer splittings were mostly 1.6 to 3 times too large."}, "notes": ["The gradients are for atoms at rest. Vzz is the tensor's principal value of largest size. A coupling is the size of eQVzz/h, for the isotope's tabulated quadrupole moment Q (Stone, IAEA, INDC(NDS)-0833, 2021). A site's number counts its element's sites in the structure's order.", "The gradients are those of the magnetic state, whose order, uneven filling of the orbitals or slight distortion can give a site a gradient or an asymmetry that the structure's symmetry forbids. Where it makes a site's atoms differ, the largest is given. An NQR line leaves out the hyperfine field of that order, which would split it.", "The remaining notes are on the crystal's structure and ground state.", "In our tests on oxides, the gap in r²SCAN with a U missed measured ones by 0.5 eV on average, and was about as often too wide as too narrow.", "r²SCAN+U can choose the wrong magnetic order, or give one to a crystal that really has none."], "caution": "Some of these results are doubtful; see the notes after them.", "structure": {"cell": {"a": 4.778, "c": 9.104}, "sites": [["Nb", "4e", 0, 0, 0.3302], ["V", "2a", 0, 0, 0], ["O", "4f", 0.3111, 0.3111, 0], ["O", "8j", 0.2966, 0.2966, 0.3259]], "relaxed_in": "r²SCAN+U (U = 1 eV on V)", "starting_structure": "a guess, made by putting other elements into another crystal's structure, and relaxing or resizing it with learned potentials"}, "values": {"sites": {"Nb": {"Vzz_1e21_V_per_m2": -1.78, "asymmetry": 0.34, "Vzz_axis": "along c", "isotope": "93Nb", "quadrupole_coupling_size_MHz": 13.8, "highest_NQR_line_MHz": 2.27}, "V": {"Vzz_1e21_V_per_m2": -0.6, "asymmetry": 0.72, "isotope": "51V", "quadrupole_coupling_size_MHz": 0.748, "highest_NQR_line_MHz": 0.152}, "O1": {"Vzz_1e21_V_per_m2": 2.15, "asymmetry": 0.11, "isotope": "17O", "quadrupole_coupling_size_MHz": 1.33, "highest_NQR_line_MHz": 0.398}, "O2": {"Vzz_1e21_V_per_m2": 2.32, "asymmetry": 0.96, "isotope": "17O", "quadrupole_coupling_size_MHz": 1.44, "highest_NQR_line_MHz": 0.383}}}, "ground_state": {"method": "r²SCAN+U", "program": "dft", "energy_above_hull_meV_per_atom": 0, "magnetic_order": "antiferromagnetic"}, "notes_on_the_results": {"notes": ["By Löwdin's projections, Nb's d orbitals hold 3.01 electrons, and dxy + dx²−y² − (dxz + dyz)/2 − dz² is +0.06, with z along the axis of Vzz. These counts move charge from anions to cations, so they compare only between sites with like neighbours, and to about 0.03 electron. A positive imbalance makes Vzz more positive, but uneven p orbitals, which aren't counted, often outweigh it.", "Where the asymmetry is near 1, Vzz's sign and axis say little.", "The remaining notes are on the crystal's structure and ground state.", "The electrons with a U may settle in several states, and this is the lowest that a search found in this cell."]}, "run_times": {"this_property": ["r²SCAN+U single point with electric field gradients (36 atoms, 216 k-points, spin-polarised): 84 s on 16 vCPUs (AMD EPYC).", "r²SCAN+U single point (36 atoms, 216 k-points, spin-polarised): 2.1 min on 16 vCPUs (AMD EPYC).", "Together these used 56 vCPU-minutes."]}}